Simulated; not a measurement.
{"formula": "NH4VBr3", "space_group": "P6_3", "property": "magnetic ordering temperature, exchange couplings and magnons", "method": {"name": "r²SCAN linear response, with a classical Monte Carlo", "program": "The DFT code and UppASD 6.0.2", "known_error": "On insulators it came within a fifth of the measured ordering temperature for 10 of 16 in our first test, but within a quarter for only 3 of 11 in a second, where it gave 0.5 to 5 times the measured one."}, "notes": ["These values belong to the calculated collinear order, which may well not be the real one, and another order would have others.", "The spins are turned slightly, with all the electrons free to relax, and the energy is mapped on E = −Σ J e·e over pairs of unit vectors, so a positive J favours parallel spins.", "The response is on a k-mesh of 32 points, with 372 empty bands and a smearing of 0.05 eV.", "The response leaves out the U with which the crystal was relaxed.", "The model leaves out anisotropy, which can hold a collinear order against a small gain.", "The Curie–Weiss temperature is much rougher than an ordering temperature, and can have the wrong sign where couplings compete.", "A coupling's neighbours are the number of such pairs that an atom of its first site has, on average.", "With the same couplings, quantum spins S would have mean-field and Curie–Weiss temperatures (S + 1)/S times as large as these classical ones.", "The remaining notes are on the crystal's structure and ground state.", "In our tests on five chlorides and bromides, the gap in r²SCAN with a U was up to 1.5 eV too narrow.", "r²SCAN+U+rVV10 can choose the wrong magnetic order, or give one to a crystal that really has none."], "caution": "Some of these results are doubtful; see the notes after them.", "values": {"neel_temperature_K": null, "mean_field_temperature_K": 385, "curie_weiss_temperature_K": -325, "model_keeps_the_order": false, "magnon_bandwidth_meV": null, "mean_spins_with_what_they_induce_μB": {"V": 2.9}, "chief_couplings": [{"pair": "V–V", "distance_Å": 3.15, "neighbours": 2, "spins": "opposed", "J_meV": -45.5}, {"pair": "V–V", "distance_Å": 6.3, "neighbours": 2, "spins": "parallel", "J_meV": 3.7}, {"pair": "V–V", "distance_Å": 7.39, "neighbours": 6, "spins": "67% opposed", "J_meV": -0.11}]}, "structure": {"cell": {"a": 7.387, "c": 6.303}, "sites": [["N", "2b", "1/3", "2/3", 0], ["H", "2b", "1/3", "2/3", 0.1625], ["H", "6c", 0.2004, 0.5343, 0.949], ["V", "2a", 0, 0, 0.205], ["Br", "6c", 0.1254, 0.7974, 0.4545]], "relaxed_in": "r²SCAN+U+rVV10 (U = 1 eV on V)", "starting_structure": "a calculated one from the Open Quantum Materials Database"}, "ground_state": {"method": "r²SCAN+U+rVV10", "program": "dft", "energy_above_hull_meV_per_atom": 3, "magnetic_order": "antiferromagnetic"}, "notes_on_the_results": {"notes": ["In this calculation it is an insulator.", "All of one atom's couplings add up to: V +99.3 meV. In such a sum each counts as positive where it favours this order. The model fades them out between 7 and 14 Å, and each sum is of the faded ones, though the chief couplings are given whole. In the model, parallel spins lie 92 meV per spin above this order, with the structure held.", "Cooled in UppASD, the model ends in a spiral or canted state, 0.10 meV per spin below this order. That gain is 0.2% of the cooled state's energy. In that state the V–V pairs at 7.39 Å that are parallel in this order have a mean cosine of −0.50, and the V–V pairs at 8.03 Å that are opposed in this order have a mean cosine of +0.50.", "In a classical Monte Carlo (UppASD) the cooled state orders at 40 K, against 385 K in mean field. Since that state isn't the collinear order that was calculated, only the mean-field figure, which is nearly the same for both, is given as a value. Its couplings of over a twentieth of the strongest join the spins only into chains. The Monte Carlo's figure then rests on what little holds the order together, and on the shape of the sample that was simulated, so it isn't given as a value. Whether and where the real crystal orders would also depend on quantum fluctuations and on the anisotropy, which is left out."]}, "run_times": {"this_property": ["r²SCAN single point (36 atoms, 36 k-points, spin-polarised, light settings): 16 s on 16 vCPUs (Intel Xeon).", "r²SCAN single point with exchange couplings (36 atoms, 32 k-points, spin-polarised): 11 min on 16 vCPUs (Intel Xeon).", "UppASD, classical Heisenberg Monte Carlo temperature scan with the model's ground state (4 spins and 136 couplings per cell, supercells of some thousands of spins): 27 s on 16 vCPUs (Intel Xeon).", "Together these used 3.1 vCPU-hours."]}}